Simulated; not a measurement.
{"formula": "Hf2TiNi4Si4", "space_group": "Immm", "property": "plasma frequency and Fermi velocity", "method": {"name": "r²SCAN", "program": "The DFT code and BoltzTraP2 26.3.1", "known_error": "In our tests on 28 metals, its plasma frequencies missed the measured ones by 13% in the median and were mostly too high, most of all in the magnets Fe and FeSn, at 1.7 and 2.6 times the measured."}, "notes": ["BoltzTraP2 interpolated the bands from 5617 irreducible k-points. The sums over the Fermi surface are at 300 K, without spin–orbit coupling. The plasma frequency is Drude's, unscreened. All electrons are taken to have one mean free path λ, which isn't calculated. Correlations that make electrons heavier are left out."], "structure": {"cell": {"a": 3.818, "b": 6.266, "c": 12.468}, "sites": [["Hf", "4i", 0, 0, 0.3738], ["Ti", "2b", 0, 0.5, 0.5], ["Ni", "8l", 0, 0.1998, 0.1771], ["Si", "4g", 0, 0.2994, 0], ["Si", "4j", 0.5, 0, 0.2102]], "relaxed_in": "r²SCAN", "starting_structure": "a calculated one from the Open Quantum Materials Database"}, "values": {"plasma_frequency_eV": 1.83, "rms_fermi_velocity_1e5_m_per_s": 2.85, "resistivity_times_mean_free_path_1e-16_ohm_m2": 53.9, "lowest_plasma_frequency_eV": 1.21, "highest_plasma_frequency_eV": 2.09, "resistivity_times_mean_free_path_along_best_axis_1e-16_ohm_m2": 44.5, "resistivity_times_mean_free_path_along_worst_axis_1e-16_ohm_m2": 80.9}, "ground_state": {"method": "r²SCAN", "program": "dft", "energy_above_hull_meV_per_atom": 16, "magnetic_order": "none"}, "notes_on_the_results": {"notes": ["The plasma frequency is 2.09 eV along b, 2.05 along a and 1.21 along c, with a root mean square of 1.83. On their own k-mesh, these sums have 0.21 states per eV and atom at the Fermi level.", "The resistivity times λ is 44.5 × 10⁻¹⁶ Ω m² along a, 48.0 along b and 80.9 along c, with a harmonic mean of 53.9."]}, "run_times": {"this_property": ["r²SCAN single point with band energies, 14 runs (11 atoms, 320 k-points): from 9 s (bands at 93 k-points) to 31 s (bands at 1,123 k-points) on 16 vCPUs (AMD EPYC), summing to 5.0 min.", "BoltzTraP2, band interpolation and Boltzmann transport, 4 runs (11 atoms, 6 bands): from 3 s (93 irreducible k-points) to 15 s (1,737 irreducible k-points) on 4 vCPUs, summing to 27 s.", "BoltzTraP2, band interpolation and Boltzmann transport (11 atoms, 6 bands, 5,617 irreducible k-points): 2.0 min on 32 vCPUs (AMD EPYC).", "Together these used 2.5 vCPU-hours."]}}